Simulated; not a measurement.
{"material": "amorphous SiO₂/largely crystalline HfO₂ with an oxide layer of 50% B and 50% Lu", "family": "dipole layers between amorphous silica and largely crystalline hafnia", "design": {"dopant": "B", "codopant": "Lu", "share": 50}, "added_cations_1e14_per_cm2": {"B": 3.63, "Lu": 3.63}, "method": "Learned potentials made this structure. NEP89 quenched the two films, and PET-MAD relaxed them, and then, with every mass set to 25 u, melted the middle of the stack at 5000 K, held it at 3200 K for 4.5 ps, cooled it to 1400 K in 9 ps and then to 100 K, and relaxed it. r²SCAN at 500 eV (PAW, Γ point, dipole correction) then relaxed it for up to 12 steps, towards 0.12 eV/Å. Atoms tagged 0 stayed where the potentials put them, and those tagged 2 moved as one body. The undoped stacks' and crystalline oxides' values were calculated beforehand in the DFT code, with the same PAW files. A threshold shift is the vacuum step of a blank, which is the same stack with a layer of HfO₂, less this stack's.", "check_against_measurements": "This method missed its check: for six elements, differences between mean shifts were 0.32 V off, where 0.25 was allowed and predicting no change gives 0.44. That supports a large change's direction, and not its size. The other quantities are unchecked. No measured shift was compared for B. No measured shift was compared for Lu.", "limits": "There is no silicon channel, gate metal or fixed charge, and the layer was put at the interface by hand. The potentials have no explicit long-range electrostatics. PET-MAD's energies favour large dipoles more than r²SCAN's do, so it probably exaggerates differences between layers. The slab's free faces can set its gap. The melt's height is fixed by an assumed volume for each oxide, which the added thickness mostly repeats.", "note": "This is one small glass. Its step scatters from glass to glass by 0.6 to 1.2 V, depending on the layer, so only the mean of many is a prediction. A state's shares are as the DFT code divides it among the atoms, and another division would give other shares.", "zero_of_the_shifts": "The blank only adds HfO₂ to HfO₂, which should shift nothing, yet its vacuum step lies 0.26 ± 0.05 V from that of the stack with no layer, for an unknown cause. So the zero of these shifts is unsure by about that much, and those from the blank were mostly more negative than the measured ones. This layer's mean shift is negative from the blank and positive from the stack with no layer, so the calculation doesn't show which way it moves a threshold.", "threshold_shift_of_all_cells_V": {"mean": -0.141, "standard_error": 0.079, "cells": 125, "mean_from_the_stack_with_no_layer": 0.133}, "r2SCAN": {"vacuum_step_hafnia_less_silica_eV": -2.065, "slab_gap_eV": 3.875, "highest_filled_state_shares": {"Si": 0.01, "O": 0.9, "Hf": 0.01, "Lu": 0.05, "B": 0.02}, "lowest_empty_state_shares": {"Si": 0.0, "O": 0.39, "Hf": 0.6, "Lu": 0.0, "B": 0.0}, "threshold_shift_V": 0.661, "largest_force_left_eV_per_angstrom": 0.117, "dopants": {"B": {"effective_coordination_number": 2.96, "oxygen_bond_angstrom": 1.371, "share_of_its_oxygens_on_Si": 0.33, "share_of_its_oxygens_on_Hf": 0.42}, "Lu": {"effective_coordination_number": 5.27, "oxygen_bond_angstrom": 2.208, "share_of_its_oxygens_on_Si": 0.25, "share_of_its_oxygens_on_Hf": 0.6}}, "Si_O_Si_bridges": 44, "oxygens_on_one_Si": 8, "O_O_bonds": 0}, "structure_from_the_learned_potentials": {"cell_angstrom": [10.5, 10.5, 29.0], "elements": "Si O Si O O Si Si O Si O O O O Si O Si O O O O Si O Si O O Si Si Si O O O O Si O O Si O O O Si O O O Si O Si O O O O O O O Si Si O O O O O O O Si Si Si O Si O O Si O O O Hf O O O Hf Hf O Hf O O O O O O O O O O Hf O O O Hf O O O Hf O O O O O Hf O O O Hf O Hf O Hf Hf O Hf O O O O O Hf Hf O Hf Hf O O O Hf O Hf Hf O O Hf O O O Hf O Hf Hf O Lu B O Lu Lu O O O O O O B O O O B O Lu B", "tags": "00001100011011111111101000011110101011010100110101001100111000000000110012211121221212212221111111212211222122122122121112221111221221122122211111111111111111111111", "positions_angstrom": [[4.75, 7.036, 8.833], [2.42, 5.132, 6.087], [0.911, 1.338, 6.352], [9.968, 1.146, 5.583], [9.37, 8.094, 15.721], [7.471, 5.762, 9.542], [4.015, 5.354, 6.464], [6.361, 6.863, 9.043], [9.177, 10.267, 6.016], [9.978, 8.199, 9.647], [0.724, 9.991, 12.044], [8.077, 5.046, 8.185], [9.51, 4.092, 13.251], [1.592, 8.717, 11.515], [6.58, 4.965, 10.675], [9.549, 7.493, 11.042], [2.706, 4.255, 10.724], [7.389, 2.635, 14.343], [4.695, 1.042, 9.896], [1.934, 8.77, 9.903], [1.493, 4.601, 9.693], [4.184, 5.686, 8.073], [3.908, 7.171, 11.898], [8.884, 2.545, 8.297], [4.571, 6.675, 5.676], [6.017, 2.934, 6.439], [1.333, 4.062, 6.68], [7.522, 1.481, 11.286], [0.586, 7.42, 11.744], [8.405, 4.653, 15.755], [2.99, 6.096, 12.619], [9.097, 10.41, 7.656], [9.821, 3.37, 11.802], [2.568, 8.235, 5.696], [3.688, 2.1, 11.747], [8.727, 3.839, 7.324], [8.602, 8.078, 12.182], [7.243, 1.072, 9.734], [7.56, 3.459, 6.235], [8.162, 4.009, 14.254], [10.188, 4.301, 6.687], [8.547, 0.455, 12.058], [1.618, 2.688, 5.846], [0.97, 7.788, 9.048], [1.308, 6.193, 9.29], [10.132, 0.604, 11.622], [4.386, 8.223, 7.772], [0.172, 2.028, 12.176], [6.209, 0.022, 7.691], [10.011, 0.696, 10.024], [0.701, 8.116, 7.514], [10.209, 9.089, 5.495], [0.156, 4.13, 10.592], [3.4, 3.675, 12.093], [6.171, 10.5, 6.061], [0.667, 1.459, 7.951], [8.749, 6.19, 10.451], [4.895, 4.232, 12.424], [4.057, 7.138, 10.274], [5.818, 1.536, 5.6], [7.659, 10.104, 5.486], [1.819, 3.884, 8.202], [4.148, 8.184, 6.15], [5.887, 1.155, 8.801], [1.2, 8.951, 6.21], [4.926, 4.071, 6.047], [9.696, 1.158, 8.542], [5.078, 9.391, 5.56], [7.26, 5.225, 13.351], [6.067, 5.292, 12.182], [1.77, 10.483, 6.221], [5.759, 2.565, 8.01], [1.611, 5.853, 17.872], [4.315, 2.512, 23.09], [0.315, 9.516, 21.502], [1.604, 2.462, 17.91], [6.358, 9.002, 17.717], [2.872, 0.847, 18.187], [6.981, 7.762, 21.987], [5.47, 6.83, 12.393], [4.318, 6.011, 23.089], [3.172, 0.763, 23.512], [6.79, 0.796, 19.682], [5.614, 7.76, 23.46], [9.244, 6.393, 18.103], [0.317, 6.014, 21.502], [5.566, 9.515, 21.503], [9.255, 2.47, 17.707], [0.362, 4.262, 23.456], [8.091, 2.512, 21.698], [8.094, 6.012, 21.696], [8.138, 4.338, 17.87], [9.024, 9.454, 18.093], [6.522, 0.463, 16.504], [4.204, 5.832, 17.688], [0.258, 9.662, 19.317], [6.771, 4.325, 19.769], [3.691, 2.181, 14.945], [8.422, 4.262, 23.51], [0.287, 5.91, 19.353], [5.563, 2.513, 21.503], [3.174, 7.763, 23.511], [2.567, 4.18, 15.805], [6.632, 7.745, 19.911], [0.312, 2.511, 21.499], [9.567, 2.511, 23.086], [3.171, 4.263, 23.514], [4.351, 10.011, 17.251], [5.613, 4.261, 23.459], [9.57, 9.511, 23.09], [4.156, 2.472, 17.704], [9.566, 6.011, 23.087], [0.365, 0.763, 23.459], [8.067, 7.781, 17.261], [1.73, 4.262, 21.986], [2.844, 9.513, 21.7], [2.834, 4.192, 18.003], [5.566, 6.012, 21.502], [3.716, 7.085, 15.486], [9.501, 4.262, 19.406], [6.738, 6.032, 17.736], [8.424, 0.764, 23.514], [4.317, 9.512, 23.088], [6.98, 0.762, 21.988], [4.248, 0.705, 19.624], [5.275, 9.32, 19.487], [5.418, 6.015, 19.38], [4.063, 7.814, 19.305], [2.841, 2.513, 21.701], [2.844, 6.011, 21.7], [5.426, 2.588, 19.342], [5.614, 0.764, 23.461], [1.73, 0.762, 21.984], [8.082, 0.891, 18.141], [4.216, 4.237, 19.582], [8.092, 9.513, 21.706], [1.732, 7.762, 21.985], [9.525, 0.843, 19.615], [8.423, 7.76, 23.513], [0.364, 7.764, 23.458], [6.979, 4.262, 21.985], [1.52, 4.217, 19.82], [5.392, 6.189, 16.022], [0.141, 2.542, 19.334], [2.529, 3.751, 13.51], [2.731, 7.699, 17.4], [0.045, 7.444, 15.37], [10.413, 6.51, 14.366], [8.36, 7.114, 13.966], [5.679, 2.403, 15.618], [1.259, 7.654, 15.862], [3.069, 8.577, 12.212], [5.445, 4.446, 15.376], [8.34, 2.904, 11.27], [6.773, 2.748, 17.747], [5.999, 1.541, 11.89], [2.965, 3.279, 14.802], [6.927, 7.454, 15.534], [0.99, 7.799, 19.777], [1.534, 0.781, 19.85], [5.704, 10.013, 16.999], [1.695, 9.686, 17.88], [2.098, 5.966, 14.493], [4.793, 1.549, 11.19]]}, "structure_after_r2SCAN": {"cell_angstrom": [10.5, 10.5, 29.0], "elements": "Si O Si O O Si Si O Si O O O O Si O Si O O O O Si O Si O O Si Si Si O O O O Si O O Si O O O Si O O O Si O Si O O O O O O O Si Si O O O O O O O Si Si Si O Si O O Si O O O Hf O O O Hf Hf O Hf O O O O O O O O O O Hf O O O Hf O O O Hf O O O O O Hf O O O Hf O Hf O Hf Hf O Hf O O O O O Hf Hf O Hf Hf O O O Hf O Hf Hf O O Hf O O O Hf O Hf Hf O Lu B O Lu Lu O O O O O O B O O O B O Lu B", "tags": "00001100011011111111101000011110101011010100110101001100111000000000110012211121221212212221111111212211222122122122121112221111221221122122211111111111111111111111", "positions_angstrom": [[4.75, 7.036, 8.833], [2.42, 5.132, 6.087], [0.911, 1.338, 6.352], [9.968, 1.146, 5.583], [9.018, 8.352, 15.331], [7.431, 5.733, 9.527], [4.015, 5.354, 6.464], [6.361, 6.863, 9.043], [9.177, 10.267, 6.016], [9.927, 8.108, 9.538], [0.67, 10.042, 12.084], [8.077, 5.046, 8.185], [9.497, 4.153, 13.157], [1.512, 8.778, 11.52], [6.444, 4.911, 10.563], [9.462, 7.532, 10.957], [2.743, 4.183, 10.571], [7.301, 2.794, 14.199], [4.679, 1.0, 9.87], [1.846, 8.836, 9.915], [1.496, 4.618, 9.646], [4.184, 5.686, 8.073], [3.802, 7.198, 11.832], [8.884, 2.545, 8.297], [4.571, 6.675, 5.676], [6.017, 2.934, 6.439], [1.333, 4.062, 6.68], [7.49, 1.543, 11.276], [0.48, 7.49, 11.722], [8.253, 4.928, 15.492], [2.831, 6.088, 12.382], [9.097, 10.41, 7.656], [9.807, 3.42, 11.723], [2.568, 8.235, 5.696], [3.622, 2.005, 11.715], [8.727, 3.839, 7.324], [8.471, 8.305, 11.926], [7.229, 1.084, 9.74], [7.56, 3.459, 6.235], [8.1, 4.148, 14.064], [10.188, 4.301, 6.687], [8.51, 0.557, 12.095], [1.618, 2.688, 5.846], [0.97, 7.788, 9.048], [1.366, 6.218, 9.294], [10.085, 0.646, 11.621], [4.386, 8.223, 7.772], [0.152, 2.082, 12.1], [6.209, 0.022, 7.691], [9.97, 0.661, 10.022], [0.701, 8.116, 7.514], [10.209, 9.089, 5.495], [0.155, 4.186, 10.538], [3.3, 3.585, 11.959], [6.171, 10.5, 6.061], [0.667, 1.459, 7.951], [8.652, 6.164, 10.525], [4.776, 4.165, 12.348], [4.03, 7.234, 10.235], [5.818, 1.536, 5.6], [7.659, 10.104, 5.486], [1.819, 3.884, 8.202], [4.148, 8.184, 6.15], [5.887, 1.155, 8.801], [1.2, 8.951, 6.21], [4.926, 4.071, 6.047], [9.696, 1.158, 8.542], [5.078, 9.391, 5.56], [7.193, 5.256, 13.109], [5.92, 5.238, 12.059], [1.77, 10.483, 6.221], [5.759, 2.565, 8.01], [1.297, 6.16, 17.35], [4.07, 2.836, 22.595], [0.07, 9.84, 21.007], [1.341, 2.781, 17.433], [6.004, 9.245, 17.248], [2.603, 1.173, 17.621], [6.736, 8.086, 21.492], [5.344, 6.783, 12.369], [4.072, 6.335, 22.594], [2.927, 1.087, 23.017], [6.53, 1.104, 19.226], [5.369, 8.085, 22.965], [8.916, 6.718, 17.741], [0.072, 6.338, 21.007], [5.32, 9.839, 21.008], [8.994, 2.778, 17.279], [0.117, 4.586, 22.962], [7.846, 2.836, 21.204], [7.848, 6.337, 21.202], [7.869, 4.645, 17.506], [8.715, 9.75, 17.657], [6.258, 0.717, 16.083], [3.885, 6.178, 17.257], [-0.006, 9.98, 18.816], [6.524, 4.635, 19.308], [3.336, 2.297, 14.803], [8.176, 4.587, 23.015], [0.019, 6.238, 18.866], [5.317, 2.838, 21.008], [2.928, 8.088, 23.016], [2.27, 4.41, 15.446], [6.389, 8.068, 19.413], [0.067, 2.836, 21.004], [9.322, 2.836, 22.591], [2.926, 4.587, 23.02], [4.043, 10.299, 16.705], [5.368, 4.586, 22.964], [9.324, 9.836, 22.595], [3.906, 2.832, 17.279], [9.321, 6.336, 22.592], [0.12, 1.088, 22.964], [7.724, 8.076, 16.873], [1.485, 4.587, 21.491], [2.598, 9.838, 21.205], [2.564, 4.52, 17.588], [5.32, 6.336, 21.007], [3.349, 7.291, 15.03], [9.274, 4.566, 18.982], [6.427, 6.311, 17.285], [8.178, 1.089, 23.019], [4.072, 9.837, 22.594], [6.735, 1.087, 21.493], [3.971, 1.004, 19.088], [4.976, 9.636, 19.014], [5.132, 6.344, 18.91], [3.776, 8.134, 18.868], [2.595, 2.838, 21.206], [2.599, 6.336, 21.205], [5.163, 2.892, 18.881], [5.368, 1.088, 22.966], [1.484, 1.086, 21.49], [7.821, 1.201, 17.682], [3.975, 4.567, 19.146], [7.847, 9.837, 21.211], [1.487, 8.087, 21.49], [9.268, 1.148, 19.148], [8.178, 8.084, 23.018], [0.119, 8.088, 22.963], [6.734, 4.587, 21.49], [1.279, 4.549, 19.337], [5.05, 6.46, 15.58], [-0.108, 2.841, 18.851], [2.269, 3.757, 13.225], [2.401, 8.029, 16.892], [-0.314, 7.694, 14.975], [10.013, 6.659, 14.09], [7.972, 7.3, 13.639], [5.416, 2.652, 15.272], [0.922, 7.992, 15.356], [2.987, 8.596, 12.213], [5.202, 4.691, 15.014], [8.317, 2.962, 11.199], [6.517, 3.022, 17.312], [5.957, 1.585, 11.862], [2.642, 3.404, 14.548], [6.55, 7.757, 15.144], [0.751, 8.124, 19.27], [1.285, 1.092, 19.345], [5.404, 10.272, 16.521], [1.39, 10.026, 17.357], [1.702, 6.128, 14.13], [4.759, 1.514, 11.153]]}, "run_times": ["melt and quench of 2 cells with the learned potential PET-MAD, 64 runs (164 atoms): 3,859 to 5,714 s each on 4 vCPUs (AMD EPYC, Intel Xeon).", "r²SCAN relaxation, 127 runs (164 atoms): 118 to 786 s each on 16 vCPUs (AMD EPYC, Intel Xeon).", "HSE06 single point, 4 runs (164 atoms): 453 to 815 s each on 16 vCPUs (AMD EPYC, Intel Xeon)."]}